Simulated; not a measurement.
{"formula": "Sr3LaCu2O8", "space_group": "Amm2", "property": "vacancy", "of": {"defect": "O vacancy", "charge": 0}, "method": {"name": "r²SCAN supercell, relaxed in a fixed cell", "program": "dft", "known_error": "In 25 pure metals the vacancy's energy was 0.3 eV from the measured one on average and up to 1.1 eV off, and O's in twelve oxides 0.8 eV and up to 1.9; no alloy or metallic compound was checked, and of magnetic compounds only two oxides, whose O vacancies were 0.3 and 0.9 eV too high."}, "notes": ["An element's sites are numbered in the order in which the structure lists them."], "caution": "The crystal's structure or ground state is in some doubt; see the notes after the results.", "values": {"formation_energy_with_its_atom_put_in_its_element_eV": null, "element_as": null, "change_of_net_moment_muB": null}, "structure": {"cell": {"a": 5.446, "b": 5.45, "c": 12.276}, "sites": [["Sr", "2a", 0, 0, 0], ["Sr", "2a", 0, 0, 0.2795], ["Sr", "2b", 0.5, 0, 0.4963], ["La", "2b", 0.5, 0, 0.7763], ["Cu", "2a", 0, 0, 0.637], ["Cu", "2b", 0.5, 0, 0.1363], ["O", "2a", 0, 0, 0.4804], ["O", "2a", 0, 0, 0.7971], ["O", "2b", 0.5, 0, 0.296], ["O", "2b", 0.5, 0, 0.9719], ["O", "8f", 0.2543, 0.2465, 0.6405]], "relaxed_in": "r²SCAN", "starting_structure": "a guess, made by putting other elements into another crystal's structure, and relaxing or resizing it with learned potentials"}, "ground_state": {"method": "r²SCAN", "program": "dft", "energy_above_hull_meV_per_atom": 11, "magnetic_order": "none"}, "notes_on_the_results": {"notes": ["Its energy isn't settled. It changes the moments of atoms over 5.4 Å away by up to 0.5 μB, so either its own holes or electrons have settled far from it, or the whole supercell has turned magnetic. In a supercell of 84 atoms that repeats every 10.9 Å, the calculation gave 0.42 eV for the vacancy on O5, against O₂ molecules. The cell's net moment changed by 1.44 μB. A lone vacancy's energy in this crystal may be very different, so nothing here counts as a value. A learned potential (PET-OMat) gave DFT its first guess.", "The remaining notes are on the crystal's structure and ground state.", "By the formula's charges, there are holes on its Cu or its anions, which r²SCAN may spread too far. So the real crystal may have moments or a gap, as most other salts with such holes do in our calculations."]}, "run_times": {"this_property": ["The learned potential PET-OMat, relaxations of a supercell with a vacancy (83 atoms, 5 defect positions): 35 s on 16 vCPUs (Intel Xeon).", "r²SCAN relaxation in a fixed cell, 5 runs (16 k-points): from 45 s (83 atoms, 5 steps) to 3.4 min (83 atoms, spin-polarised, 6 steps) on 16 vCPUs, summing to 8.3 min.", "r²SCAN single point, 11 runs: from 39 s (14 atoms, 864 k-points) to 5.1 min (83 atoms, 16 k-points, spin-polarised) on 16 vCPUs, summing to 28 min.", "r²SCAN single point (14 atoms, 96 k-points): 19 s on 4 vCPUs (Intel Xeon).", "r²SCAN single point (83 atoms, 144 k-points, spin-polarised): 9.7 min on 32 vCPUs (Intel Xeon).", "Together these used 15 vCPU-hours.", "Its runs, timed or not, include those on the perfect crystal, but not any shared ones behind its element's energy."]}}